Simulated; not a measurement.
{"formula": "RbPb2Br5", "space_group": "I4/mcm", "property": "dielectric response", "method": {"name": "r²SCAN perturbation theory for the field, and r²SCAN+rVV10 finite displacements for the vibrations, at 0 K", "program": "dft", "known_error": "In our tests of r²SCAN on salts of Pb or Bi, without spin–orbit coupling, the static permittivity was typically 17% from the measured one and up to 68% (12 crystals), and no electronic permittivity under 10 was compared with a measurement."}, "notes": ["The indices and the reflectance, at normal incidence, hold well below the gap and above the vibrations, and the polarisability is by Clausius and Mossotti's relation. A single permittivity is a mean over directions, and the single index and the reflectance follow from the mean electronic permittivity. The principal indices are listed lowest first, and the birefringence is their spread.", "Tensors have x along a and y in the plane of a and b, and a Born tensor is that of the atom at its site's listed position, with a row for each direction of the field. An element's sites are numbered in the structure's order.", "The listed frequencies are harmonic, at Γ and transverse, with each degenerate set given once. Stability away from Γ wasn't calculated.", "The remaining notes are on the crystal's structure and ground state.", "Without spin–orbit coupling, the gap in r²SCAN+rVV10 of a halide of Tl or Pb is typically about 10% too narrow.", "With spin–orbit coupling a gap in r²SCAN+rVV10 is usually too narrow, so it needn't be nearer the real one than the gap without."], "values": {"static_permittivity": 29.3, "electronic_permittivity": 4.54, "ionic_permittivity": 24.8, "refractive_index": 2.13, "principal_refractive_indices": [1.955, 2.212, 2.212], "birefringence": 0.257, "reflectance_below_the_gap": 0.13, "electronic_polarisability_Å3_per_formula_unit": 32.8, "static_permittivity_tensor": [[40.2, 0, 0], [0, 40.2, 0], [0, 0, 7.56]], "electronic_permittivity_tensor": [[4.89, 0, 0], [0, 4.89, 0], [0, 0, 3.82]], "born_charges_e": [{"site": "Rb", "mean": 1.35, "tensor": [[1.23, 0, 0], [0, 1.23, 0], [0, 0, 1.6]]}, {"site": "Pb", "mean": 3.42, "tensor": [[4.04, 0.07, 0], [0.07, 4.04, 0], [0, 0, 2.18]]}, {"site": "Br1", "mean": -1.9, "tensor": [[-2.57, 0.16, 0], [-0.16, -2.57, 0], [0, 0, -0.56]]}, {"site": "Br2", "mean": -1.57, "tensor": [[-1.68, -0.22, -0.12], [-0.22, -1.68, -0.12], [-0.03, -0.03, -1.35]]}], "infrared_active_frequencies_cm-1": [36, 50, 68, 72, 74, 83, 91, 99, 116, 136, 137], "permittivity_that_each_adds": [17.3, 2.07, 0.4, 3.73, 0.08, 0.02, 0.6, 0.18, 0.06, 0.22, 0.11], "other_optical_frequencies_cm-1": [31, 33, 42, 49, 54, 57, 61, 65, 71, 76, 78, 80, 81, 81, 88, 90, 99, 105, 117, 119, 134, 147], "highest_polar_longitudinal_frequency_cm-1": 153}, "structure": {"cell": {"a": 8.394, "c": 14.41}, "sites": [["Rb", "4a", 0, 0, 0.25], ["Pb", "8h", 0.1633, 0.6633, 0], ["Br", "4c", 0, 0, 0], ["Br", "16l", 0.1549, 0.6549, 0.3629]], "relaxed_in": "r²SCAN+rVV10", "starting_structure": "a measured one from the Crystallography Open Database"}, "ground_state": {"method": "r²SCAN+rVV10", "program": "dft", "energy_above_hull_meV_per_atom": 0, "magnetic_order": "none"}, "notes_on_the_results": {"notes": ["Of the 24.8 that the ions add to the mean permittivity, 17.3 comes from the vibration at 36 cm⁻¹ (kinetic energy 44% Pb, 38% Br and 17% Rb), 3.73 from that at 72 cm⁻¹ (48% Br and 44% Rb) and 2.07 from that at 50 cm⁻¹ (84% Pb and 13% Br). The polar vibrations' mean frequency, weighted by what each adds and taken over inverse squares, is 41 cm⁻¹.", "The lowest optical vibration's kinetic energy is 78% Pb and 12% Br, and the highest one's 74% Br and 26% Pb.", "The structure's symmetry forbids piezoelectricity."]}, "run_times": {"this_property": ["r²SCAN+rVV10 finite-difference Γ-point phonons with their ground state (16 atoms, 16 k-points): 33 s on 16 vCPUs (Intel Xeon).", "r²SCAN DFPT permittivity and Born charges with their ground state (16 atoms, 16 k-points, further k-points of its own for the field's response): 14 s on 16 vCPUs (Intel Xeon).", "Together these used 13 vCPU-minutes."]}}